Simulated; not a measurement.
{"formula": "Zr3CoC", "space_group": "Cmcm", "property": "barrier to an atom's migration", "of": {"atom": "Zr", "mechanism": "interstitial", "path": "the easiest"}, "method": {"name": "a search for hops in the learned potential PET-OMat, which gave no path to be calculated in r²SCAN", "program": "UPET 0.3.1 and ASE 3.30", "known_error": "For self-interstitials in our tests, plain r²SCAN was within 0.06 eV of the measured barrier in four pure metals, and 0.8 eV above it in platinum."}, "notes": ["The search ran in the learned potential PET-OMat, in a supercell of 80 atoms that repeats every 11.1 Å, with the crystal's lattice held. The interstitial and its saddles were then relaxed again in a cell of 320 atoms (17.5 Å), whose energies are given.", "Within one search, any second potential only recalculates the energies, with no atom moved, and its figures aren't given here.", "The remaining notes are on the crystal's structure and ground state.", "r²SCAN puts the magnetic metals Cr, Fe and Co too low in energy beside many of their compounds, so one that has been made can seem unstable, most of all where that element is among its competing phases.", "r²SCAN can give a metal moments that are too large, or that the real one lacks, and can choose the wrong order."], "caution": "The crystal's structure or ground state is in some doubt; see the notes after the results.", "values": {"barrier_eV": null}, "structure": {"cell": {"a": 3.319, "b": 11.338, "c": 8.896}, "sites": [["Zr", "4c", 0, 0.0677, 0.25], ["Zr", "8f", 0, 0.3681, 0.0647], ["Co", "4c", 0, 0.7491, 0.25], ["C", "4a", 0, 0, 0]], "relaxed_in": "r²SCAN", "starting_structure": "a calculated one from the Open Quantum Materials Database"}, "ground_state": {"method": "r²SCAN", "program": "dft", "energy_above_hull_meV_per_atom": 70, "magnetic_order": "antiferromagnetic", "kind_of_order_is_decided_in_this_method": false}, "notes_on_the_results": {"notes": ["No barrier is given, since in the learned potential PET-OMat the extra Zr takes a site of Co and pushes that atom out, which would then move on in its place.", "The interstitial can rest in several forms. Form A is at (0.00, 0.25, 0.75), with 1 Co at 2.48 Å, 1 more Co at 3.37 Å, 6 C at 3.60 to 4.07 Å and 8 Zr at 2.82 to 3.10 Å (2 atoms of Co have moved up to 2.5 Å). Form B, which is 0.84 eV higher, is a pair of Zr atoms 2.48 Å apart that share one Zr1 site.", "Energies are counted from the interstitial's lowest form. The interstitial's lowest hops are one from form A to form B, in which 2 atoms move together, by 1.66 and 1.07 Å, with its saddle at 0.91 eV; one from form B to form B, in which 3 atoms move, but not in step, by 4.15, 1.43 and 1.07 Å, at 1.20 eV; one from form B to form B, in which 3 atoms move, but not in step, by 4.20, 1.43 and 1.07 Å, at 1.20 eV; one from form A to form B, in which 2 atoms move together, by 2.65 and 1.43 Å, at 1.20 eV; one from form B to form B, in which 4 atoms move, but not in step, by 2.78, 2.62, 1.43 and 1.07 Å, at 1.27 eV. Of 40 candidate hops, 24 were followed to a saddle, and 8 of those proved to be several hops in a row.", "As the potential relaxes them, without DFT, the hops that it followed to a saddle cross the crystal along a at 0.91 eV, which fails a check and may be far off. That figure doesn't count as a value. Halfway along, and roughly relaxed by the potential in the smaller cell, one hop whose saddle wasn't reached lies at 0.89 eV. The search broke down there, so that is no result. Its band had its highest image at 6.53 eV when given up, which is no result either. Every barrier, place, length and energy here, but the perfect crystal's, comes from structures that the learned potential relaxed and DFT didn't.", "The remaining notes are on the crystal's structure and ground state.", "The magnetic order is undecided, since the lowest states are too close to rank with confidence."]}, "run_times": {"this_property": ["The learned potential PET-OMat, relaxations and nudged elastic bands for an interstitial's hops, then single points of the smaller cell in MACE-MPA-0 (81 atoms, at least 24 paths, minima and saddles relaxed again with 321 atoms): 2.8 h on 16 vCPUs (AMD EPYC)."]}}